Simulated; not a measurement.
{"formula": "Hf5Co6Al", "space_group": "Immm", "property": "electric field gradients and quadrupole couplings", "method": {"name": "r²SCAN", "program": "dft", "known_error": "In our tests on 74 crystals, none a known magnet or with a U, 83 quadrupole couplings lay typically 10% from the measured ones, but small ones can be far off, and in four salts with nearly degenerate d orbitals Fe's Mössbauer splittings were mostly 1.6 to 3 times too large."}, "notes": ["The gradients are for atoms at rest. Vzz is the tensor's principal value of largest size. A coupling is the size of eQVzz/h, for the isotope's tabulated quadrupole moment Q (Stone, IAEA, INDC(NDS)-0833, 2021). A site's number counts its element's sites in the structure's order.", "Spin–orbit coupling is left out, which can move the gradients at and beside Hf. In our tests it moved some heavy elements' by next to nothing, and Bi's in Bi₂Se₃ by over half.", "The gradients are those of the magnetic state, whose order, uneven filling of the orbitals or slight distortion can give a site a gradient or an asymmetry that the structure's symmetry forbids. Where it makes a site's atoms differ, the largest is given. An NQR line leaves out the hyperfine field of that order, which would split it.", "The remaining notes are on the crystal's structure and ground state.", "r²SCAN puts the magnetic metals Cr, Fe and Co too low in energy beside many of their compounds, so one that has been made can seem unstable, most of all where that element is among its competing phases.", "r²SCAN can give a metal moments that are too large, or that the real one lacks, and can choose the wrong order."], "caution": "Some of these results are doubtful; see the notes after them.", "structure": {"cell": {"a": 4.409, "b": 6.251, "c": 13.248}, "sites": [["Hf", "2a", 0, 0, 0], ["Hf", "4i", 0, 0, 0.3408], ["Hf", "4j", 0.5, 0, 0.169], ["Co", "4h", 0, 0.2545, 0.5], ["Co", "8l", 0, 0.2492, 0.1666], ["Al", "2d", 0.5, 0, 0.5]], "relaxed_in": "r²SCAN", "starting_structure": "a calculated one from the Alexandria database"}, "values": {"sites": {"Hf1": {"Vzz_1e21_V_per_m2": 8.69, "asymmetry": 0.93, "isotope": "177Hf", "quadrupole_coupling_size_MHz": 708, "highest_NQR_line_MHz": 138}, "Hf2": {"Vzz_1e21_V_per_m2": -3.18, "asymmetry": 0.7, "isotope": "177Hf", "quadrupole_coupling_size_MHz": 259, "highest_NQR_line_MHz": 52.7}, "Hf3": {"Vzz_1e21_V_per_m2": -0.78, "asymmetry": 0.78, "isotope": "177Hf", "quadrupole_coupling_size_MHz": 63.9, "highest_NQR_line_MHz": 12.8}, "Co1": {"Vzz_1e21_V_per_m2": -0.89, "asymmetry": 0.76, "isotope": "59Co", "quadrupole_coupling_size_MHz": 9.02, "highest_NQR_line_MHz": 1.81}, "Co2": {"Vzz_1e21_V_per_m2": -0.39, "asymmetry": 0.4, "isotope": "59Co", "quadrupole_coupling_size_MHz": 3.95, "highest_NQR_line_MHz": 0.833}, "Al": {"Vzz_1e21_V_per_m2": -0.41, "asymmetry": 0.62, "Vzz_axis": "along a", "isotope": "27Al", "quadrupole_coupling_size_MHz": 1.44, "highest_NQR_line_MHz": 0.406}}}, "ground_state": {"method": "r²SCAN", "program": "dft", "energy_above_hull_meV_per_atom": 26, "magnetic_order": "ferromagnetic"}, "notes_on_the_results": {"notes": ["By Löwdin's projections, Al's p orbital along the axis of Vzz holds 0.92 electrons, and the two across it 0.89 each on average. These counts move charge from anions to cations, so they compare only between sites with like neighbours, and to about 0.03 electron. In our tests an imbalance of under 0.2 electron followed the gradient poorly.", "At Hf1, Hf2, Hf3, Co1 and Co2, a coarser mesh of k-points may change the gradient by up to a quarter, or by 0.04 × 10²¹ V/m² where it is small.", "Where the asymmetry is near 1, Vzz's sign and axis say little."]}, "run_times": {"this_property": ["r²SCAN single point with electric field gradients, 2 runs (12 atoms, spin-polarised): 38 s (480 k-points) and 4.2 min (1,080 k-points) on 16 vCPUs.", "r²SCAN single point (12 atoms, 480 k-points, spin-polarised): 69 s on 16 vCPUs (Intel Xeon).", "Together these used 95 vCPU-minutes."]}}